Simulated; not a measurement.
{"formula": "MgAl2Cl8", "space_group": "C2/c", "property": "band gap", "method": {"name": "HSE06, without phonons or spin–orbit coupling, but for the values that name the coupling", "program": "dft"}, "notes": ["HSE06's band edges were sought on its k-mesh, at points where the ground state's bands lie at or near their edges, and where its own levels pointed to a narrower gap. So a place that symmetry doesn't fix is usually taken from those bands, and is only rough.", "Coordinates of k are in the reciprocal axes of the conventional cell."], "caution": "The crystal's structure or ground state is in some doubt; see the notes after the results.", "structure": {"cell": {"a": 16.918, "b": 7.57, "c": 11.626, "beta": 131.61}, "sites": [["Mg", "4e", 0, 0.012, 0.25], ["Al", "8f", 0.0896, 0.2556, 0.0349], ["Cl", "8f", 0.07, 0.2275, 0.6858], ["Cl", "8f", 0.0897, 0.2496, 0.2219], ["Cl", "8f", 0.1598, 0.0185, 0.0291], ["Cl", "8f", 0.1631, 0.4882, 0.0504]], "relaxed_in": "r²SCAN+rVV10", "starting_structure": "a calculated one from the Materials Project"}, "values": {"band_gap_eV": 6.62, "gap_type": "indirect, but nearly direct", "valence_top_at": "near k = (0.1, 0.28, 0.12)", "conduction_bottom_at": "Γ", "least_direct_gap_eV": 6.63, "least_direct_gap_at": "Γ", "band_gap_with_spin_orbit_eV": 6.61}, "ground_state": {"method": "r²SCAN+rVV10", "program": "dft", "energy_above_hull_meV_per_atom": 20, "band_gap_eV": 5.88, "magnetic_order": "none"}, "notes_on_the_results": {"notes": ["At their nearest, the two edges' k-points lie 0.26 Å⁻¹ apart.", "The gap with spin–orbit coupling is HSE06's, less the 0.01 eV that the coupling takes from the gap in r²SCAN on this structure.", "The remaining notes are on the crystal's structure and ground state.", "Learned potentials relaxed some other structures of this formula and put them higher, and DFT didn't calculate them, so one may still be lower."], "on_the_method": {"known_error": "In our tests on 19 halides to which it gave over 6 eV, HSE06 was 2 eV narrower than the measured gap on average."}}, "run_times": {"this_property": ["HSE06 single point with band energies (22 atoms, 16 k-points, bands at 4 k-points): 36 s on 16 vCPUs (AMD EPYC).", "r²SCAN single point (22 atoms, 18 k-points): 14 s on 4 vCPUs (AMD EPYC).", "r²SCAN single point (22 atoms, 75 k-points): 11 s on 16 vCPUs (AMD EPYC).", "r²SCAN single point with band energies, 3 runs (22 atoms, 18 k-points): from 10 s (bands at 20 k-points) to 11 s (bands at 47 k-points) on 16 vCPUs (AMD EPYC), summing to 31 s.", "r²SCAN+SOC single point with band energies (22 atoms, 18 k-points, with a search for the band edges over many further k-points): 16 s on 16 vCPUs (AMD EPYC).", "Together these used 26 vCPU-minutes.", "Of these, the runs added for a study of the band edges with spin–orbit coupling (methods run: r²SCAN, r²SCAN+SOC) used 16 vCPU-minutes.", "A calculation may also rest on runs that weren't added for it."]}}